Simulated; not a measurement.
{"reaction": "[NiF₂(H₂O)₄]⁺ + e⁻ ⇌ [NiF₂(H₂O)₄]", "what": "Reduction of Ni(III) with 2 × fluoride, at a net charge of +1, to Ni(II), with no proton", "ligand": {"name": "fluoride", "as_a_neutral_molecule": "HF", "SMILES_without_its_movable_protons,_and_with_its_donors_numbered": "[F-:1]"}, "about": "An equilibrium in water at 25 °C and infinite dilution, of the sort that decides what wet etches, cleans and polishes dissolve and keep in solution. A complex here has one central atom, and is given in its lowest form found, with whatever number of bound waters that has. Ions and ligands are crossed to fill series, so many of these species would really precipitate, polymerise or react further, or form too slowly to be seen, and none of that is considered.", "series": ["Reduction of M(III) with 2 × fluoride, at a net charge of +1, to M(II), with no proton", "Reduction of Ni(III) with 2 × L, at a net charge of +1, to Ni(II), with no proton", "Reduction of Ni(III) with n × fluoride, at a net charge of +3 − n, to Ni(II), with no proton", "Reduction of Ni(III) with 2 × fluoride, at a net charge of q, to Ni(II), with no proton"], "method": {"solvent": "There are two models of the water, both inside a continuum. The fuller one gives each solute 12 explicit outer waters, beyond any that are bound to its centre. The other has no outer waters. The continuum has no hydrogen bonds, and hydrates small or highly charged ions too weakly, so without outer waters a reaction that neutralises charge is often too favourable by many powers of ten.", "structures": "The learned potential OrbMol-v2, with a cheap continuum and corrections from DFT, searched the number of bound waters, the donors, the protons' places, the shape and the conformation. The lowest forms were then relaxed in B3LYP-D4 by PySCF, in C-PCM water with SMD's radii, with def2-SVP on H to F, def2-TZVP on heavier atoms (less the main groups' f functions), and diffuse functions on N, chalcogens and halogens. They were ranked by their free energy in ωB97M-V, the main method, less 8 kJ/mol for each bound water, which is our estimate of its gain from outer waters. The lowest was given outer waters, as were any close second and any likely form with one or two more bound waters, which may last only among outer ones. The lowest of those was then taken, by that method and the potential's vibrations, or by DFT's own where those were in doubt. It's used in every method. The model with no outer waters uses the form from which that cluster was begun, which needn't be its own lowest. Except under its clusters, a species is described below as it is with no outer waters.", "outer_waters": "The learned potential searched about 250 arrangements of the outer waters on that form, and B3LYP-D4 relaxed the whole of the likeliest cluster in which the solute keeps its protons and ligands. Its vibrations are from one-sided differences of DFT's forces, less the potential's estimate of their anharmonic error. A solute X has the chemical potential of X(H₂O)₁₂, less that of (H₂O)₁₂ at a twelfth of the liquid's concentration. One minimum so stands for the liquid's many arrangements. Bound waters may come off as it relaxes, which leaves more than 12 outer ones, and those further ones are subtracted at water's own chemical potential. The solute's conformation isn't searched again among the waters, so it may keep an inner hydrogen bond that they would really open. A free ligand, or an ion with only water's ligands, usually has the mean of two or three independent searches. Any CCSD(T) value with outer waters is ωB97M-V's, plus what CCSD(T) changes in the reaction without them, in which each proton is for this counted as H₃O⁺ less H₂O. There is none if a species has another form among the waters.", "free_energies": "All methods share the terms for nuclear motion: a rigid rotor with B3LYP-D4's unscaled harmonic vibrations, from differences of its forces, with Grimme's free-rotor entropy for modes under about 100 cm⁻¹. Small imaginary wavenumbers, which waters' nearly free turns often give, count as real. The terms include the spin's multiplicity and the symmetry number, which for a complex and its clusters is that of its donors on the nearest ideal polyhedron, halved if it's chiral and its ligand isn't. A linear complex has the whole molecule's, if that is larger. Other forms, conformers and orbital degeneracy aren't counted. Solutes are at 1 mol/L, and water is the pure liquid.", "energies": "Final energies are single points by PySCF, in the def2-TZVPD basis with density fitting, in SMD's continuum of water at 25 °C, with SMD18's radii for Br and I and at least 2 Å for each metal. Elements past Kr have def2's scalar-relativistic core potentials, and there is no other relativity, no spin–orbit coupling and no counterpoise correction. The second continuum is C-PCM, with 1.2 times the van der Waals radii (1.32 Å for H, and at least 2.4 Å for metals) and no surface tensions. The values in a vacuum are on the same structures. There most ions with two or more negative charges don't bind their last electrons, which only the basis holds in. Open shells are unrestricted. Several fillings of the centre's open shell were tried where its levels lie close. ", "water": "With outer waters, a water molecule's chemical potential is the step from (H₂O)₁₂ to (H₂O)₁₃, by the means of about 16 searches of each. Without them, it's that of one molecule in the continuum, at 55.34 mol/L.", "protons": "With outer waters, the proton's chemical potential is calculated, as the step from (H₂O)₁₂ to H⁺(H₂O)₁₂. Without them it isn't calculated: its hydration free energy is −1112.5 kJ/mol, which Tissandier and colleagues derived from measurements (as given by Kelly, Cramer and Truhlar, J. Phys. Chem. B 111, 408).", "electrons": "The electron is at the standard hydrogen electrode, with H₂ gas at 1 bar calculated in the same method.", "properties": "Charges, spins and Wiberg's bond orders are of ωB97M-V's orbitals in SMD, in intrinsic atomic orbitals that are built on the free atoms' Hartree–Fock orbitals. The frontier levels are that calculation's too, where the lowest empty one is often a diffuse state, and the dipole is about the centre of mass.", "tests": "Of 464 species that were searched again with twice the starts, 13 came out over 14 kJ/mol lower with outer waters, which is 2.5 powers of ten in a constant, and 13 as much higher. The largest fall was 25 kJ/mol. Of 925 searches of outer waters on ions that had several, 1 ended over 25 kJ/mol above their middle one, or the lower of two. Such a stray is left out, but wouldn't be noticed in a complex with a ligand, which nearly always has only one. In 189 reactions with no outer waters, ωB97M-V/def2-QZVPPD was 2.9 kJ/mol from the main method on average (4.2% of their free energies' mean size). In 189 reactions with no outer waters, ωB97M-V by Psi4 was 0.9 kJ/mol from the main method on average (1.3% of their free energies' mean size).", "runs": "The runs below include those on rival forms, whose warnings needn't apply to the forms that are used."}, "results": [{"model": "with 12 outer waters", "equation": "[NiF₂(H₂O)₄]⁺ + e⁻ ⇌ [NiF₂(H₂O)₄]", "known_error": "Against 76 potentials that were measured, or follow from measured constants, ωB97M-V's values with 12 outer waters were 0.20 V off on average (34% of their mean size), with a mean error of +0.12. The other methods' average misses were: PBE0-D3(BJ) 0.19, r²SCAN-D4 0.31, CCSD(T) 0.08 (on 12). Between like-charged cases that differ only in the ion or the ligand, the 104 changes were off by 35% of their measured mean size, and 96% of the 83 of 0.2 V or more had the right sign. Within one oxidation state, the 46 changes were off by 14% of their measured mean size, and 100% of the 35 of 0.2 V or more had the right sign. The check of ωB97M-V, whose marks were 0.3 V, 50% and 85%, was passed. For the 4 with this case's charges, the mean error was +0.19. Too few have this ion or this ligand to give an error for those.", "scatter": "Independent searches of one solute's outer waters scatter by about 6 kJ/mol, which here is a standard deviation of about 0.08 in the value.", "standard potential against the hydrogen electrode, in V": {"ωB97M-V": 2.64, "PBE0-D3(BJ)": 2.6, "r²SCAN-D4": 1.88}, "agreement": "The 3 methods agree in sign, and span 0.76, or 29% of ωB97M-V's value. They share the structures and the model of the water, whose errors aren't in that spread."}, {"model": "with no outer waters", "equation": "[NiF₂(H₂O)₄]⁺ + e⁻ ⇌ [NiF₂(H₂O)₄]", "known_error": "Against 76 potentials that were measured, or follow from measured constants, ωB97M-V's values with no outer waters were 0.47 V off on average (83% of their mean size), with a mean error of +0.43. The other methods' average misses were: PBE0-D3(BJ) 0.36, r²SCAN-D4 0.27, LC-ωPBE-D3(BJ) 0.44, CCSD(T) 0.29 (on 12). Between like-charged cases that differ only in the ion or the ligand, the 104 changes were off by 29% of their measured mean size, and 99% of the 83 of 0.2 V or more had the right sign. Within one oxidation state, the 46 changes were off by 18% of their measured mean size, and 100% of the 35 of 0.2 V or more had the right sign. The check of ωB97M-V, whose marks were 0.3 V, 50% and 85%, was missed. For the 4 with this case's charges, the mean error was +0.48. Too few have this ion or this ligand to give an error for those.", "standard potential against the hydrogen electrode, in V": {"ωB97M-V": 2.55, "PBE0-D3(BJ)": 2.28, "r²SCAN-D4": 1.61, "LC-ωPBE-D3(BJ)": 2.32}, "agreement": "The 4 methods agree in sign, and span 0.94, or 37% of ωB97M-V's value. They share the structures and the model of the water, whose errors aren't in that spread.", "in_another_continuum": {"ωB97M-V in C-PCM": 2.66}}], "free_energy's_parts_kJ_per_mol, with H₂ as the reductant": {"ωB97M-V energy in a vacuum": 791.8, "ωB97M-V SMD solvation": 115.5, "the protons' cited hydration": -1112.5, "B3LYP-D4 nuclear motion, with spin and symmetry": -40.8, "total with no outer waters": -246.1, "ωB97M-V change to the model with outer waters": -8.6, "total with 12 outer waters": -254.7}, "species": [{"species": "[NiF₂(H₂O)₄]⁺", "spin": "doublet", "spins_tried": ["doublet", "quartet"], "ωB97M-V_⟨S²⟩": 0.764, "coordination_number": 6, "shape": "octahedral", "opposite_each_other": ["F and F", "H₂O and H₂O", "H₂O and H₂O"], "bonds_to_the_centre": [{"donor": "F", "B3LYP-D4_lengths_Å": [1.783, 1.784], "ωB97M-V_bond_orders": [0.45, 0.44]}, {"donor": "H₂O", "B3LYP-D4_lengths_Å": [2.016, 2.019, 2.022, 2.024], "ωB97M-V_bond_orders": [0.24, 0.24, 0.24, 0.24]}], "ωB97M-V_charges_e": {"Ni": 1.67, "F, on average": -0.65, "H₂O, on average": 0.15}, "ωB97M-V_spin_on_the_centre": 0.91, "most_positive_proton": {"on": "O", "ωB97M-V_charge_e": 0.444, "B3LYP-D4_bond_length_Å": 0.974}, "ωB97M-V_levels_eV": {"highest filled": -11.72, "lowest empty": -2.861}, "ωB97M-V_dipole_D": 4.23, "ωB97M-V_SMD_solvation_energy_kJ_per_mol": -343.0, "B3LYP-D4_zero_point_energy_kJ_per_mol": 277.4, "symmetry_number": 8, "searched": {"relaxations by the learned potential": 264, "constitutions ranked by DFT": 13, "forms that DFT began to relax": 14}, "other_forms": [{"form": "[NiF₂(H₂O)₄]⁺", "spin": "quartet", "shape": "octahedral", "donors": {"F": 2, "H₂O": 4}, "free_energy_above_it_with_no_outer_waters_kJ_per_mol": {"ωB97M-V": 38.9, "PBE0-D3(BJ)": 25.9, "r²SCAN-D4": 38.0, "LC-ωPBE-D3(BJ)": 40.0}}], "B3LYP-D4_harmonic_wavenumbers_cm⁻¹": "74 105 122 128 140 150 169 170 193 199 208 209 267 272 404 409 415 540 577 597 598 619 624 697 702 712 762 1574 1579 1580 1583 3707 3710 3713 3718 3784 3786 3788 3789", "B3LYP-D4_atoms_Å": "Ni 0.000 0.000 0.000; F -0.351 -1.569 -0.774; F 0.339 1.567 0.779; O 1.356 -0.893 1.208; O -1.451 -0.346 1.356; O 1.464 0.352 -1.344; O -1.287 0.899 -1.274; H 1.293 -1.861 1.122; H -2.100 -0.989 1.017; H -2.069 0.343 -1.443; H 2.331 0.447 -0.909; H -1.959 0.460 1.559; H 1.180 -0.704 2.147; H 1.558 -0.408 -1.946; H -1.632 1.728 -0.897", "its_clusters_with_outer_waters": [{"hydrogen_bonds_given_to_the_outer_waters": 7, "hydrogen_bonds_taken_from_them": 2, "ωB97M-V_charge_on_them_e": 0.53, "B3LYP-D4_bonds_to_the_centre_Å": {"F": [1.803, 1.842], "H₂O": [1.907, 1.909, 2.093, 2.124]}, "ωB97M-V_chemical_potential_less_that_with_no_outer_waters_kJ_per_mol": -43.0}], "the_first_cluster's_B3LYP-D4_atoms_Å": "Ni 0.000 0.000 0.000; F -0.371 -1.635 -0.664; F 0.419 1.666 0.665; O 0.615 -0.881 1.576; O -1.865 0.270 0.911; O 1.946 -0.133 -0.840; O -0.621 0.715 -1.657; H -0.078 -1.577 1.806; H -2.466 -0.483 0.701; H -1.498 0.277 -1.887; H 2.576 0.571 -0.502; H -2.302 1.093 0.559; H 0.701 -0.267 2.367; H 2.347 -0.980 -0.590; H -0.771 1.706 -1.655; O -2.996 2.551 0.025; H -3.086 3.088 0.851; H -2.312 2.988 -0.528; O -1.231 -2.728 2.008; H -1.666 -2.677 2.873; H -1.938 -2.541 1.354; O -3.027 3.859 2.422; H -3.655 3.465 3.046; H -2.143 3.507 2.687; O -3.270 -1.950 0.147; H -3.211 -1.603 -0.774; H -4.215 -2.011 0.349; O 1.493 3.759 -0.563; H 1.550 4.507 0.051; H 1.133 3.013 -0.032; O -0.480 2.874 2.878; H 0.087 3.654 2.986; H -0.238 2.504 1.998; O 3.620 1.767 0.008; H 3.139 2.584 -0.222; H 3.582 1.712 0.995; O -4.809 1.343 -1.590; H -4.238 1.881 -0.986; H -5.077 1.950 -2.297; O 1.003 0.705 3.657; H 0.874 0.326 4.541; H 0.414 1.495 3.596; O -0.979 3.357 -1.709; H -0.104 3.711 -1.420; H -1.158 3.737 -2.582; O -2.931 -0.486 -2.189; H -3.666 0.178 -2.078; H -3.016 -0.835 -3.089; O 3.532 1.433 2.733; H 3.837 2.189 3.256; H 2.652 1.199 3.107"}, {"species": "[NiF₂(H₂O)₄]", "spin": "triplet", "spins_tried": ["triplet"], "ωB97M-V_⟨S²⟩": 2.003, "coordination_number": 6, "shape": "octahedral", "opposite_each_other": ["F and H₂O", "F and H₂O", "H₂O and H₂O"], "bonds_to_the_centre": [{"donor": "F", "B3LYP-D4_lengths_Å": [1.97, 1.972], "ωB97M-V_bond_orders": [0.21, 0.21]}, {"donor": "H₂O", "B3LYP-D4_lengths_Å": [2.134, 2.134, 2.135, 2.135], "ωB97M-V_bond_orders": [0.14, 0.14, 0.14, 0.14]}], "ωB97M-V_charges_e": {"Ni": 1.42, "F, on average": -0.86, "H₂O, on average": 0.07}, "ωB97M-V_spin_on_the_centre": 1.79, "most_positive_proton": {"on": "O", "ωB97M-V_charge_e": 0.429, "B3LYP-D4_bond_length_Å": 0.971}, "ωB97M-V_levels_eV": {"highest filled": -10.11, "lowest empty": 0.619}, "ωB97M-V_dipole_D": 13.82, "ωB97M-V_SMD_solvation_energy_kJ_per_mol": -227.6, "B3LYP-D4_zero_point_energy_kJ_per_mol": 264.1, "symmetry_number": 2, "searched": {"relaxations by the learned potential": 264, "constitutions ranked by DFT": 14, "forms that DFT began to relax": 6}, "other_forms": [{"form": "[NiF₂(H₂O)₃]", "spin": "triplet", "shape": "square pyramidal", "donors": {"F": 2, "H₂O": 3}, "free_energy_above_it_with_no_outer_waters_kJ_per_mol": {"ωB97M-V": 13.8, "PBE0-D3(BJ)": 9.2, "r²SCAN-D4": 18.2, "LC-ωPBE-D3(BJ)": 8.2}}], "B3LYP-D4_harmonic_wavenumbers_cm⁻¹": "55 67 93 97 107 117 125 136 143 146 176 181 194 243 254 300 310 397 414 438 445 471 482 524 541 550 558 1575 1576 1578 1581 3744 3747 3748 3749 3819 3822 3822 3823", "B3LYP-D4_atoms_Å": "Ni 0.000 0.000 0.000; F 1.591 -0.953 -0.662; F -0.928 -1.533 0.823; O 0.764 1.748 -0.956; O -1.578 1.208 0.779; O -1.102 -0.408 -1.782; O 1.095 0.420 1.785; H 1.639 1.501 -1.298; H 0.929 2.491 -0.354; H -2.121 1.644 0.101; H -2.175 0.572 1.207; H -1.697 -1.139 -1.545; H -1.690 0.313 -2.059; H 2.001 0.110 1.619; H 1.186 1.365 1.985", "its_clusters_with_outer_waters": [{"hydrogen_bonds_given_to_the_outer_waters": 8, "hydrogen_bonds_taken_from_them": 7, "ωB97M-V_charge_on_them_e": 0.0, "B3LYP-D4_bonds_to_the_centre_Å": {"F": [2.03, 2.047], "H₂O": [2.08, 2.105, 2.106, 2.137]}, "ωB97M-V_chemical_potential_less_that_with_no_outer_waters_kJ_per_mol": -58.7}], "the_first_cluster's_B3LYP-D4_atoms_Å": "Ni 0.000 0.000 0.000; F 1.754 -0.497 -0.892; F -0.312 -1.930 0.607; O 0.216 2.033 -0.622; O -1.824 0.475 0.880; O -0.954 -0.398 -1.835; O 1.027 0.390 1.796; H 1.023 2.088 -1.196; H 0.408 2.583 0.174; H -2.490 0.791 0.231; H -1.813 1.087 1.656; H -0.960 -1.359 -2.009; H -1.891 -0.097 -1.817; H 1.896 -0.083 1.745; H 0.547 0.012 2.585; O 1.727 -4.880 -0.576; H 0.981 -4.409 -1.012; H 1.435 -5.802 -0.511; O 3.264 -1.060 1.179; H 2.844 -0.885 0.299; H 2.863 -1.921 1.439; O 1.648 -2.545 4.402; H 1.721 -2.894 3.483; H 2.529 -2.197 4.607; O -2.022 -2.272 2.586; H -2.845 -1.804 2.380; H -1.456 -2.153 1.782; O -3.284 0.989 -1.383; H -2.937 1.865 -1.690; H -4.218 0.948 -1.636; O 1.660 -3.274 1.730; H 0.909 -2.747 1.360; H 1.796 -3.973 1.053; O -1.861 3.188 -2.041; H -1.094 2.841 -1.524; H -2.103 4.019 -1.605; O -0.278 -0.599 3.929; H -0.974 -1.176 3.530; H 0.417 -1.235 4.224; O 0.696 3.059 1.884; H 1.042 2.138 1.988; H 1.411 3.654 2.156; O -0.405 -3.289 -1.601; H -1.205 -3.835 -1.642; H -0.435 -2.845 -0.713; O -1.556 1.942 3.180; H -0.817 2.510 2.878; H -1.115 1.204 3.643; O 2.393 1.647 -2.183; H 3.227 2.009 -1.849; H 2.291 0.760 -1.741"}], "run_times": ["a search by a learned potential (OrbMol-v2, with a cheap continuum), with single points and forces by B3LYP-D4 in C-PCM water in PySCF, 3 runs (15 atoms): 199 to 226 s each on 8 vCPUs (AMD EPYC).", "relaxation of the likeliest forms by B3LYP-D4 in C-PCM water, in PySCF, 3 runs (15 atoms): 465 to 740 s each on 8 vCPUs (AMD EPYC).", "a search by a learned potential (OrbMol-v2, with a cheap continuum), with single points by B3LYP-D4 in C-PCM water in PySCF, 2 runs (3 to 15 atoms): 18 to 128 s each on 8 vCPUs (AMD EPYC).", "relaxation of the likeliest forms by B3LYP-D4 in C-PCM water, in PySCF (3 atoms): 17 s on 4 vCPUs (AMD EPYC).", "vibrations by B3LYP-D4 in C-PCM water, in PySCF, 2 runs (2 to 3 atoms): 5 to 7 s each on 4 vCPUs (AMD EPYC).", "def2-TZVPD single points in PySCF, in four functionals in SMD water, and in ωB97M-V also in C-PCM and a vacuum, 11 runs (2 to 15 atoms): 5 to 1,069 s each on 4 vCPUs (AMD EPYC, Intel Xeon).", "vibrations by B3LYP-D4 in C-PCM water, in PySCF, 4 runs (12 to 15 atoms): 151 to 300 s each on 16 vCPUs (AMD EPYC, Intel Xeon).", "a search of outer waters by a learned potential (OrbMol-v2, with a cheap continuum), 2 runs (51 atoms): 593 to 673 s each on 32 vCPUs (AMD EPYC, Intel Xeon).", "relaxation with outer waters by B3LYP-D4 in C-PCM water, in PySCF, 2 runs (51 atoms): 901 to 1,056 s each on 16 vCPUs (AMD EPYC).", "vibrations with outer waters by B3LYP-D4 in C-PCM water, in PySCF, 6 runs (51 atoms): 1,408 to 1,721 s each on 32 vCPUs (AMD EPYC, Intel Xeon).", "def2-TZVPD single points in PySCF, in three functionals in SMD water, 2 runs (51 atoms): 1,132 to 1,901 s each on 16 vCPUs (AMD EPYC, Intel Xeon).", "relaxation by B3LYP-D4 in C-PCM water, in PySCF (2 atoms): 17 s on 4 vCPUs (AMD EPYC)."]}